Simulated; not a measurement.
{"formula": "SiO2", "space_group": "C2/m", "property": "electric field gradients and quadrupole couplings", "method": {"name": "r²SCAN", "program": "dft", "known_error": "In our tests on 74 crystals, 83 quadrupole couplings of various elements lay typically 10% from the measured ones, and within 25% four times in five, though small ones can be far off."}, "notes": ["The gradients are for atoms at rest. Vzz is the tensor's principal value of largest size. A coupling is the size of eQVzz/h, for the isotope's tabulated quadrupole moment Q (Stone, IAEA, INDC(NDS)-0833, 2021). A site's number counts its element's sites in the structure's order.", "The remaining notes are on the crystal's structure and ground state.", "The gap in r²SCAN is typically 20 to 30% too narrow, by our tests."], "caution": "Some of these results are doubtful; see the notes after them.", "structure": {"cell": {"a": 9.624, "b": 30.754, "c": 7.356, "beta": 91.68}, "sites": [["Si", "4g", 0, 0.0808, 0], ["Si", "8j", 0.0089, 0.2294, 0.2857], ["Si", "8j", 0.1208, 0.0496, 0.3689], ["Si", "8j", 0.1602, 0.378, 0.5269], ["Si", "8j", 0.1898, 0.1525, 0.8323], ["Si", "8j", 0.1967, 0.3014, 0.8208], ["O", "4h", 0, 0.0666, 0.5], ["O", "4h", 0, 0.2384, 0.5], ["O", "4h", 0, 0.3921, 0.5], ["O", "4i", 0.1624, 0, 0.419], ["O", "8j", 0.0643, 0.0507, 0.1605], ["O", "8j", 0.0635, 0.1835, 0.7638], ["O", "8j", 0.0654, 0.2691, 0.8203], ["O", "8j", 0.1241, 0.1101, 0.9241], ["O", "8j", 0.1684, 0.2272, 0.2272], ["O", "8j", 0.174, 0.339, 0.6715], ["O", "8j", 0.2127, 0.3225, 0.0204], ["O", "8j", 0.2178, 0.3617, 0.3354], ["O", "8j", 0.2458, 0.4196, 0.6018]], "relaxed_in": "r²SCAN", "starting_structure": "a calculated one from the Materials Project"}, "values": {"sites": {"Si1": {"Vzz_1e21_V_per_m2": -1.1, "asymmetry": 0.23}, "Si2": {"Vzz_1e21_V_per_m2": -0.82, "asymmetry": 0.41}, "Si3": {"Vzz_1e21_V_per_m2": 0.51, "asymmetry": 0.98}, "Si4": {"Vzz_1e21_V_per_m2": -0.7, "asymmetry": 0.03}, "Si5": {"Vzz_1e21_V_per_m2": -0.61, "asymmetry": 0.88}, "Si6": {"Vzz_1e21_V_per_m2": -0.83, "asymmetry": 0.42}, "O1": {"Vzz_1e21_V_per_m2": 8.83, "asymmetry": 0.24, "Vzz_axis": "at 19° to its shortest bond (to Si)", "isotope": "17O", "quadrupole_coupling_size_MHz": 5.47, "highest_NQR_line_MHz": 1.62}, "O2": {"Vzz_1e21_V_per_m2": 9.52, "asymmetry": 0.01, "Vzz_axis": "towards a neighbouring Si", "isotope": "17O", "quadrupole_coupling_size_MHz": 5.9, "highest_NQR_line_MHz": 1.77}, "O3": {"Vzz_1e21_V_per_m2": 9.59, "asymmetry": 0.15, "Vzz_axis": "at 16° to its shortest bond (to Si)", "isotope": "17O", "quadrupole_coupling_size_MHz": 5.94, "highest_NQR_line_MHz": 1.77}, "O4": {"Vzz_1e21_V_per_m2": 9.07, "asymmetry": 0.17, "Vzz_axis": "along b", "isotope": "17O", "quadrupole_coupling_size_MHz": 5.61, "highest_NQR_line_MHz": 1.67}, "O5": {"Vzz_1e21_V_per_m2": 9.31, "asymmetry": 0.21, "Vzz_axis": "at 16° to its shortest bond (to Si)", "isotope": "17O", "quadrupole_coupling_size_MHz": 5.76, "highest_NQR_line_MHz": 1.71}, "O6": {"Vzz_1e21_V_per_m2": 9.28, "asymmetry": 0.1, "Vzz_axis": "at 13° to its shortest bond (to Si)", "isotope": "17O", "quadrupole_coupling_size_MHz": 5.74, "highest_NQR_line_MHz": 1.72}, "O7": {"Vzz_1e21_V_per_m2": 9.32, "asymmetry": 0.11, "Vzz_axis": "at 18° to its shortest bond (to Si)", "isotope": "17O", "quadrupole_coupling_size_MHz": 5.77, "highest_NQR_line_MHz": 1.73}, "O8": {"Vzz_1e21_V_per_m2": 9.46, "asymmetry": 0.05, "Vzz_axis": "towards a neighbouring Si", "isotope": "17O", "quadrupole_coupling_size_MHz": 5.85, "highest_NQR_line_MHz": 1.76}, "O9": {"Vzz_1e21_V_per_m2": 9.31, "asymmetry": 0.11, "Vzz_axis": "at 16° to its shortest bond (to Si)", "isotope": "17O", "quadrupole_coupling_size_MHz": 5.76, "highest_NQR_line_MHz": 1.72}, "O10": {"Vzz_1e21_V_per_m2": 10.1, "asymmetry": 0.05, "Vzz_axis": "towards a neighbouring Si", "isotope": "17O", "quadrupole_coupling_size_MHz": 6.23, "highest_NQR_line_MHz": 1.87}, "O11": {"Vzz_1e21_V_per_m2": 9.41, "asymmetry": 0.18, "Vzz_axis": "at 15° to its shortest bond (to Si)", "isotope": "17O", "quadrupole_coupling_size_MHz": 5.83, "highest_NQR_line_MHz": 1.74}, "O12": {"Vzz_1e21_V_per_m2": 10.1, "asymmetry": 0.04, "Vzz_axis": "towards a neighbouring Si", "isotope": "17O", "quadrupole_coupling_size_MHz": 6.24, "highest_NQR_line_MHz": 1.87}, "O13": {"Vzz_1e21_V_per_m2": 9.85, "asymmetry": 0.05, "Vzz_axis": "towards a neighbouring Si", "isotope": "17O", "quadrupole_coupling_size_MHz": 6.1, "highest_NQR_line_MHz": 1.83}}}, "ground_state": {"method": "r²SCAN", "program": "dft", "energy_above_hull_meV_per_atom": 15, "magnetic_order": "none"}, "notes_on_the_results": {"notes": ["By Löwdin's projections, O10's p orbital along the axis of Vzz holds 1.60 electrons, and the two across it 1.83 each on average; O12's p orbital along the axis of Vzz holds 1.59 electrons, and the two across it 1.83 each on average; O13's p orbital along the axis of Vzz holds 1.59 electrons, and the two across it 1.82 each on average. These counts move charge from anions to cations, so they compare only between sites with like neighbours, and to about 0.03 electron. In our tests such counts followed large changes of a gradient, but not always those of about 10%.", "Where the asymmetry is near 1, Vzz's sign and axis say little.", "The remaining notes are on the crystal's structure and ground state.", "The crystal lies 15 meV per atom above another structure of this formula, a measured one (COD 9005017) in space group P3_221."]}, "run_times": {"this_property": ["r²SCAN single point with electric field gradients (66 atoms, 40 k-points): 27 s on 16 vCPUs (AMD EPYC).", "r²SCAN single point (66 atoms, 40 k-points): 51 s on 16 vCPUs (AMD EPYC).", "Together these used 21 vCPU-minutes."]}}